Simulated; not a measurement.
{"formula": "AgTeO3", "space_group": "P2_1/m", "property": "elastic stiffness", "method": {"name": "r²SCAN, from the stresses under strains of about 1% with the atoms relaxed, at 0 K", "program": "dft", "known_error": "In our tests of r²SCAN on semiconductors and insulators without moments, the bulk modulus was typically 6% from the measured one (167 crystals), and the shear modulus 4%, mostly too high (57)."}, "notes": ["The constants are the independent ones, in Voigt's notation, with x along a and y in the plane of a and b.", "The first three moduli are a polycrystal's, as Hill's means of Reuss's and Voigt's bounds, and they give the sound speeds and the Debye temperature. The hydrostatic bulk modulus is a single crystal's, in the limit of zero pressure. The minimum conductivity is Cahill's estimate of what vibrations alone would carry in the same solid fully disordered, at high temperature, and isn't the crystal's.", "An elastically stable crystal can still have unstable vibrations.", "The values leave out spin–orbit coupling.", "The remaining notes are on the crystal's structure and ground state.", "r²SCAN puts Cu's and Ag's filled d levels too high, so such a compound's gap is typically 0.8 to 1.5 eV too narrow, and can close."], "structure": {"cell": {"a": 5.484, "b": 7.414, "c": 6.94, "beta": 101.42}, "sites": [["Ag", "2a", 0, 0, 0], ["Ag", "2e", 0.4301, 0.25, 0.1775], ["Te", "2c", 0, 0, 0.5], ["Te", "2e", 0.5171, 0.25, 0.6816], ["O", "2e", 0.6614, 0.25, 0.9448], ["O", "2e", 0.9021, 0.25, 0.4367], ["O", "4f", 0.2271, 0.0108, 0.3253], ["O", "4f", 0.2626, 0.0639, 0.7224]], "relaxed_in": "r²SCAN", "starting_structure": "a calculated one from the Materials Project"}, "values": {"bulk_modulus_GPa": 81.6, "shear_modulus_GPa": 37.7, "young_modulus_GPa": 98.1, "poisson_ratio": 0.3, "elastically_stable": true, "elastic_constants_GPa": {"C11": 109, "C12": 56.1, "C13": 47.6, "C22": 210, "C23": 49.9, "C33": 140, "C44": 24.2, "C55": 28.7, "C66": 47.1, "C15": -4.5, "C25": -5.8, "C35": -9.5, "C46": 2.4}, "density_g_per_cm3": 6.81, "hydrostatic_bulk_modulus_GPa": 78.0, "bulk_modulus_bounds_GPa": [78.0, 85.2], "shear_modulus_bounds_GPa": [35.1, 40.4], "universal_anisotropy_index": 0.85, "bulk_over_shear_modulus": 2.16, "young_moduli_along_x_y_z_GPa": [84.9, 176, 114], "linear_compressibilities_along_x_y_z_per_TPa": [6.27, 2.11, 4.45], "longitudinal_sound_speed_km_per_s": 4.4, "transverse_sound_speed_km_per_s": 2.35, "mean_sound_speed_km_per_s": 2.63, "debye_temperature_K": 326, "minimum_lattice_thermal_conductivity_W_per_m_K": 0.88}, "ground_state": {"method": "r²SCAN", "program": "dft", "energy_above_hull_meV_per_atom": 0, "magnetic_order": "none"}, "run_times": {"this_property": ["r²SCAN relaxation in a fixed cell for the elastic constants, 9 runs (20 atoms, 72 k-points): from 11 s (2 steps) to 37 s (7 steps) on 16 vCPUs (AMD EPYC), summing to 4.0 min."]}}